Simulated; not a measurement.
{"formula": "Na7Co2O6", "space_group": "Cc", "property": "relaxed structure and ground state", "method": {"name": "r²SCAN+U (U = 2.3 eV on Co)", "program": "dft", "in_general": "The crystal is relaxed with density functional theory in a plane-wave PAW code, using r²SCAN+U, with spin. That is r²SCAN, a meta-GGA functional, with Dudarev's U of 1.4 eV on Ti, 1 eV on V, 1 eV on Cr, 1.7 eV on Mn, 2.5 eV on Fe, 2.3 eV on Co, 2.4 eV on Ni, 2.7 eV on Mo and 3 eV on W. DFT starts from a learned potential's guess (PET-MAD or PET-OMat) where that lies near the starting structure, and from the starting structure too where the guess goes far. A few collinear magnetic orders are tried wherever a moment survives, and the relaxation keeps the starting symmetry unless such an order, or an order of the orbitals, lowers it. All this is at 0 K, for perfectly ordered crystals, without zero-point energy, spin–orbit coupling or long-range dispersion forces. Each U acts on the metal's d orbitals, made orthogonal to its neighbours' orbitals. Shinagawa et al. fitted the values to oxides' enthalpies and cathodes' voltages (2026, arXiv:2611.35542), and we refitted V's and Fe's to measured enthalpies, since theirs act on other orbitals and are too strong on these. With a U the d electrons can settle in several states. So where a magnetic ion's electrons have a choice of orbitals, or a magnet has little or no gap, the DFT code searches for the lowest state within the cell. Where its orbitals have less symmetry than the crystal, the atoms are free to follow. Bonding puts some charge into orbitals that are formally empty, most often under 0.4 of an electron for each orbital and spin, but up to about 0.75 in those that point at the anions around trivalent or tetravalent Mn or Ni. So a d shell's printed occupations add up to more than its ion's count, by about 0.3 for a divalent ion in an oxide, 1 for a trivalent one, 2 for a tetravalent one, and 2 to 4.5 where it is formally empty.", "caveats": ["The reference energies of O₂, F₂, Cl₂ and each metal with a U, and most values of U, were fitted to measured formation enthalpies, which may have included this crystal's."]}, "notes": ["The crystal began in space group C2/c with 30 atoms in the primitive cell, and lost some of that symmetry."], "caution": "Some of these results are doubtful; see the notes after them.", "structure": {"cell": {"a": 14.459, "b": 5.753, "c": 10.585, "beta": 105.13}, "sites": [["Na", "4a", 0, 0.0324, 0], ["Na", "4a", 0.0499, 0.4597, 0.3904], ["Na", "4a", 0.1027, 0.0993, 0.7853], ["Na", "4a", 0.205, 0.1276, 0.5387], ["Na", "4a", 0.2639, 0.4316, 0.943], ["Na", "4a", 0.3257, 0.1394, 0.3439], ["Na", "4a", 0.4369, 0.0944, 0.0955], ["Co", "4a", 0.143, 0.3868, 0.1564], ["Co", "4a", 0.3893, 0.3858, 0.7317], ["O", "4a", 0.09, 0.3178, 0.6037], ["O", "4a", 0.1438, 0.234, 0.9979], ["O", "4a", 0.1732, 0.264, 0.3207], ["O", "4a", 0.3649, 0.2704, 0.5702], ["O", "4a", 0.3855, 0.2264, 0.8747], ["O", "4a", 0.4376, 0.3318, 0.2693]], "relaxed_in": "r²SCAN+U (U = 2.3 eV on Co)", "starting_structure": "a measured one from the Crystallography Open Database", "before_relaxation": {"space_group": "C2/c", "cell": {"a": 14.603, "b": 5.813, "c": 10.586, "beta": 104.97}, "sites": [["Na", "4e", 0, 0.0718, 0.25], ["Na", "8f", 0.0603, 0.3633, 0.6507], ["Na", "8f", 0.167, 0.4054, 0.4053], ["Na", "8f", 0.2239, 0.0334, 0.806], ["Co", "8f", 0.1238, 0.1159, 0.039], ["O", "8f", 0.0958, 0.2322, 0.8764], ["O", "8f", 0.1205, 0.2742, 0.1872], ["O", "8f", 0.1733, 0.1696, 0.5803]]}}, "values": {"volume_Å3_per_atom": 14.17, "density_g_per_cm3": 2.93, "formation_energy_eV_per_atom": -1.452, "band_gap_eV": 1.18, "least_direct_gap_eV": 1.31, "magnetic_order": "ferrimagnetic", "net_spin_moment_μB_per_formula_unit": 1.0, "largest_atomic_spin_moment_μB": 2.71}, "measured": ["Measured at an unlisted temperature, in space group C2/c: a = 14.603 Å, b = 5.813 Å, c = 10.586 Å and β = 104.97° (Sofin et al., Solid State Sciences 6, 1163, 2004; COD 1534980). The relaxed volume is 2.1% smaller. The relaxed crystal is less symmetric than the measured one: its cell's shape differs by strains of up to 0.7%, and its atoms are displaced by up to 0.12 Å."], "notes_on_the_results": {"notes": ["Relaxed Na₇Co₂O₆: space group Cc, 30 atoms in the primitive cell, 14.17 Å³ per atom, 2.93 g/cm³", "Neighbours: Na1 and Na2 have 5 O at 2.33 to 2.79 Å [distorted NaO₅ square pyramid]. Na3, Na4, Na6 and Na7 have 4 O at 2.24 to 2.43 Å [NaO₄, with angles of 87 to 131°]. Na5 has 4 O at 2.28 to 2.42 Å [NaO₄, with angles of 87 to 127°]. Co1 has 3 O (1 at 1.82, 1 at 1.89 and 1 at 1.90 Å) [CoO₃ trigonal plane]. Co2 has 3 O (1 at 1.77 and 2 at 1.78 Å) [CoO₃ trigonal plane]. O1, O2, O3, O4 and O5 have 1 Co at 1.78 to 1.90 Å and 5 Na at 2.24 to 2.57 Å. O6 has 1 Co at 1.77 Å and 5 Na at 2.27 to 2.79 Å. The shortest Na–Na distance is 2.91 Å, Na–Co 2.92 Å and Co–Co 3.68 Å.", "Formation energy: −1.452 eV per atom, from bcc Na (space group Im-3m), Co's fitted energy and O₂'s fitted energy.", "Magnetism: ferrimagnetic, with a net moment of 1.00 μB per formula unit (μ₀M = 0.055 T). Spins are opposed in all of the Co1–Co2 pairs at 3.68 Å and in all at 4.25 Å. The moments within atomic spheres, whose radii are about 0.4 of each atom's shortest bond and so grow with it, are Co1 −2.38, Co2 2.71, O3 −0.16, O4 0.28, O2 −0.11, O5 0.30, O1 −0.11, O6 0.33 μB.", "This is the lowest state found from 14 collinear starts. On the structure to which parallel spins first relaxed, rougher runs with fewer k-points give the states these energies in meV per Co, by the share of Co–Co pairs that are opposed: this order (all at 3.70 Å, all at 4.23 Å and none at 5.44 Å), −12.4; all at 3.70 Å, all at 4.23 Å and all at 5.44 Å, −9.0; all at 3.70 Å, half at 4.23 Å and none at 5.44 Å, −6.4; all at 3.70 Å, half at 4.23 Å and all at 5.44 Å, −5.4; parallel, 0. With each relaxed and with the full k-points, this state lies 8.6 meV per Co below parallel spins. The list leaves out further states, from −4.8 up. In the list, the states at −6.4, −5.4 and 0 are metals.", "Parallel spins gain 133 meV per Co by a distortion that changes the crystal's symmetry, to which an opposed order led, and the comparison allows for that.", "Occupations of the d shells' natural orbitals, out of 1 for each spin, with U = 2.3 eV on Co: Co1, majority 1.00 × 2, 0.99 × 2, 0.94 and minority 0.99, 0.86, 0.25, 0.15, 0.09; Co2, majority 1.00 × 2, 0.99 × 2, 0.97 and minority 0.94, 0.38, 0.37, 0.21, 0.19.", "These electrons may settle in several states, and this is the lowest that a search found in this cell. Their orbitals have less symmetry than the starting structure, and the atoms were free to follow.", "Band gap (r²SCAN+U): 1.18 eV, from the top of the valence bands at the zone-boundary point k = (0.5, 0.5, 0) in the majority spin to the bottom of the conduction bands at the zone-boundary point k = (1, 0, 0) in the other. The least direct gap within one spin is 1.31 eV, at the zone-boundary point k = (1, 0, 0). Here k is in the reciprocal axes of the conventional cell."]}, "run_times": {"this_calculation": ["The learned potential PET-OMat, first guess at the structure, which DFT may not use (30 atoms): 11 s on 4 vCPUs (AMD EPYC).", "r²SCAN+U single point, 16 runs (spin-polarised): from 26 s (30 atoms, 24 k-points) to 10 min (60 atoms, 50 k-points, light settings) on 16 vCPUs, summing to 42 min.", "r²SCAN+U single point (60 atoms, 50 k-points, spin-polarised, light settings): 5.9 min on 32 vCPUs (AMD EPYC).", "r²SCAN+U search for the lowest filling of the orbitals, 3 runs (30 atoms, 9 k-points, spin-polarised, light settings): 43 s to 6.2 min each on 4 vCPUs, summing to 12 min.", "r²SCAN+U relaxation, 3 runs (30 atoms, spin-polarised): from 3.6 min (108 k-points, 6 steps) to 14 min (108 k-points, 11 steps) on 16 vCPUs (AMD EPYC), summing to 30 min.", "r²SCAN+U relaxation (60 atoms, 60 k-points, spin-polarised, 16 steps): 2.6 h on 32 vCPUs (AMD EPYC).", "r²SCAN+U single point, 25 runs: from 9 s (30 atoms, 16 k-points, spin-polarised, light settings) to 2.4 min (30 atoms, 108 k-points, spin-polarised) on 16 vCPUs, summing to 16 min.", "r²SCAN+U single point, 6 runs (30 atoms, light settings): from 24 s (16 k-points) to 35 s (16 k-points, spin-polarised) on 4 vCPUs (Intel Xeon), summing to 3.1 min.", "r²SCAN+U single point, with its SCF unconverged (60 atoms, 50 k-points, spin-polarised, light settings): 2.9 min on 16 vCPUs (AMD EPYC).", "r²SCAN+U relaxation, 2 runs (30 atoms, spin-polarised): 16 s (24 k-points, 3 steps) and 3.2 min (50 k-points, 10 steps) on 16 vCPUs.", "r²SCAN+U relaxation, with its SCF unconverged (60 atoms, 60 k-points, spin-polarised): 7.1 min on 16 vCPUs (AMD EPYC).", "r²SCAN+U single point with band energies, 2 runs (30 atoms, 108 k-points, spin-polarised): 2.6 min (bands at 33 k-points) and 3.2 min (bands at 54 k-points) on 16 vCPUs (Intel Xeon).", "Together these used 116 vCPU-hours."]}}